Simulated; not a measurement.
{"formula": "Tl3Y2SbSe6", "space_group": "C2/m", "property": "spin–orbit splittings at the band edges", "method": {"name": "r²SCAN with spin–orbit coupling", "program": "dft", "known_error": "In our tests on 11 semiconductors with no atom heavier than tellurium, r²SCAN's split-off energies were typically 5% under the measured ones (in Carrier and Wei, arXiv:cond-mat/0403409), while its gaps are usually too narrow, and its spin splittings have had only one test against measurement (Sakano et al., arXiv:1205.3005)."}, "notes": ["The bands, and so the gap, were made self-consistent with spin–orbit coupling, with no atom moved.", "The crystal has an inversion, which with time reversal keeps every level twofold, so no band's spins are split.", "Coordinates of k are in the reciprocal axes of the conventional cell.", "The remaining notes are on the crystal's structure and ground state.", "Without spin–orbit coupling, a narrow gap in r²SCAN+rVV10 of a compound of Sb, Te, Hg or Tl can be too wide as well as too narrow.", "With spin–orbit coupling a gap in r²SCAN+rVV10 is usually too narrow, so it needn't be nearer the real one than the gap without."], "values": {"r²SCAN_gap_without_the_coupling_eV": 0.85, "r²SCAN_gap_with_the_coupling_eV": 0.69, "valence_top_at": "zone-boundary point k = (0, 0, 0.5)", "conduction_bottom_at": "zone-boundary point k = (0, 1, 0)", "valence_spin_splitting_meV": 0, "valence_spin_splitting_coefficient_α_eV_Å": 0, "conduction_spin_splitting_meV": 0, "conduction_spin_splitting_coefficient_α_eV_Å": 0}, "structure": {"cell": {"a": 7.192, "b": 12.465, "c": 7.997, "beta": 107.43}, "sites": [["Tl", "2a", 0, 0, 0], ["Tl", "4g", 0, 0.3321, 0], ["Y", "4h", 0, 0.1666, 0.5], ["Sb", "2d", 0, 0.5, 0.5], ["Se", "4i", 0.2354, 0, 0.7081], ["Se", "8j", 0.2358, 0.333, 0.7067]], "relaxed_in": "r²SCAN+rVV10", "starting_structure": "a calculated one from the Alexandria database"}, "ground_state": {"method": "r²SCAN+rVV10", "program": "dft", "energy_above_hull_meV_per_atom": 3, "magnetic_order": "none"}, "notes_on_the_results": {"notes": ["Without the coupling, neither edge is a threefold level that lies clear of the other bands, so no split-off energy is given."]}, "run_times": {"this_property": ["r²SCAN single point, 2 runs (12 atoms): 12 s (30 k-points) and 28 s (108 k-points) on 4 vCPUs (Intel Xeon).", "r²SCAN single point with band energies (12 atoms, 30 k-points, bands at 69 k-points): 8 s on 16 vCPUs (Intel Xeon).", "r²SCAN single point with band energies (12 atoms, 30 k-points, bands at 11 k-points): 15 s on 4 vCPUs (Intel Xeon).", "r²SCAN+SOC single point with band energies (12 atoms, 30 k-points, with a search for the band edges over many further k-points): 30 s on 16 vCPUs (Intel Xeon).", "Together these used 14 vCPU-minutes."]}}